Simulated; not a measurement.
{"formula": "TlSbCl6", "space_group": "C2/c", "property": "effective masses", "method": {"name": "r²SCAN+rVV10 without spin–orbit coupling or phonons, as the bare bands' conductivity masses, averaged over each edge's carriers at 300 K", "program": "The DFT code and BoltzTraP2 26.3.1"}, "notes": ["A carrier's mass is the harmonic mean over directions.", "The distance to the next band is the least at one k-point, among the states within 0.1 eV of the edge.", "Coordinates of k are in the reciprocal axes of the conventional cell.", "The remaining notes are on the crystal's structure and ground state.", "Without spin–orbit coupling, the gap in r²SCAN+rVV10 of a halide of Tl or Pb is typically about 10% too narrow."], "caution": "Some of these results are doubtful; see the notes after them.", "values": {"electron_mass_mₑ": 4.4, "electron_masses_by_direction_mₑ": {"at 10° from [101]": 2.4, "at 10° from [10−1]": 7.1, "along b": 8.6}, "electron_density_of_states_mass_mₑ": 9.3, "effective_density_of_conduction_states_at_300_K_per_cm3": 7.1e+20, "conduction_bottom_at": "Γ", "distance_to_the_next_conduction_band_eV": 0.0, "hole_mass_mₑ": 6.8, "hole_masses_by_direction_mₑ": {"along a": 4.5, "along b": 7.7, "normal to the ab plane": 11}, "hole_density_of_states_mass_mₑ": 12, "effective_density_of_valence_states_at_300_K_per_cm3": 1e+21, "valence_top_at": "zone-boundary point k = (0.5, 0.5, 0)", "distance_to_the_next_valence_band_eV": 0.0}, "structure": {"cell": {"a": 11.847, "b": 6.16, "c": 11.852, "beta": 101.05}, "sites": [["Tl", "4e", 0, 0.4179, 0.25], ["Sb", "4c", 0.25, 0.25, 0], ["Cl", "8f", 0.0757, 0.1033, 0.8896], ["Cl", "8f", 0.1458, 0.433, 0.5345], ["Cl", "8f", 0.2092, 0.0868, 0.1705]], "relaxed_in": "r²SCAN+rVV10", "starting_structure": "a calculated one from the Alexandria database"}, "ground_state": {"method": "r²SCAN+rVV10", "program": "dft", "energy_above_hull_meV_per_atom": 0, "magnetic_order": "none"}, "notes_on_the_results": {"notes": ["The remaining notes are on the crystal's structure and ground state.", "The crystal's relaxation moved far from the starting structure."], "on_the_method": {"known_error": "We have no test on bands as narrow as its electrons' and holes', whose masses depend strongly on the functional, and whose real carriers often hop as small polarons."}}, "run_times": {"this_property": ["r²SCAN+rVV10 single point with band energies, 5 runs (16 atoms, 24 k-points): from 7 s (bands at 44 k-points) to 23 s (bands at 266 k-points) on 16 vCPUs (AMD EPYC), summing to 86 s.", "r²SCAN+rVV10 single point with band energies, 2 runs (16 atoms, 24 k-points): 12 s (bands at 1 k-point) and 19 s (bands at 10 k-points) on 4 vCPUs (Intel Xeon).", "BoltzTraP2, band interpolation and Boltzmann transport (16 atoms, 11 bands, 578 irreducible k-points): 33 s on 4 vCPUs (AMD EPYC).", "Together these used 27 vCPU-minutes."]}}